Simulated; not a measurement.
{"formula": "Rb5Li6B11O22", "space_group": "C2", "property": "relaxed structure and ground state", "method": {"name": "vdW-DF3-opt2", "program": "VASP 6.6.1", "in_general": "The crystal is relaxed with density functional theory in VASP, a plane-wave PAW code, using vdW-DF3-opt2, a nonlocal van der Waals functional, with spin. DFT starts from a learned potential's guess (PET-MAD or PET-OMat) where that lies near the starting structure, and from the starting structure too where the guess goes far. A few collinear magnetic orders are tried wherever a moment survives, and the relaxation keeps the starting symmetry unless such an order lowers it. All this is at 0 K, for perfectly ordered crystals, without zero-point energy, spin–orbit coupling or a Hubbard U. VASP gives the energies, forces and stresses, and our own optimiser moves the atoms and the cell, with the stress corrected for the finite cutoff."}, "structure": {"cell": {"a": 11.605, "b": 7.124, "c": 13.683, "beta": 106.55}, "sites": [["Rb", "2a", 0, 0, 0], ["Rb", "4c", 0.1784, 0.1516, 0.7879], ["Rb", "4c", 0.2037, 0.3454, 0.4115], ["Li", "4c", 0.0783, 0.5343, 0.5957], ["Li", "4c", 0.2074, 0.3155, 0.0447], ["Li", "4c", 0.2234, 0.6835, 0.7688], ["B", "2b", 0, 0.1604, 0.5], ["B", "4c", 0.0055, 0.8661, 0.4087], ["B", "4c", 0.0109, 0.7246, 0.7666], ["B", "4c", 0.0491, 0.4219, 0.1645], ["B", "4c", 0.1449, 0.5661, 0.9264], ["B", "4c", 0.1599, 0.9175, 0.3147], ["O", "2b", 0, 0.3494, 0.5], ["O", "2b", 0, 0.758, 0.5], ["O", "4c", 0.047, 0.0566, 0.5897], ["O", "4c", 0.0529, 0.5404, 0.2461], ["O", "4c", 0.0629, 0.4154, 0.9141], ["O", "4c", 0.063, 0.7616, 0.6825], ["O", "4c", 0.0733, 0.8705, 0.2232], ["O", "4c", 0.1159, 0.7194, 0.8607], ["O", "4c", 0.1315, 0.8896, 0.406], ["O", "4c", 0.1415, 0.3157, 0.1591], ["O", "4c", 0.2324, 0.4865, 0.6846], ["O", "4c", 0.2504, 0.061, 0.0009]], "relaxed_in": "vdW-DF3-opt2", "starting_structure": "a measured one from the Crystallography Open Database", "before_relaxation": {"space_group": "C2", "cell": {"a": 11.625, "b": 7.101, "c": 13.744, "beta": 106.87}, "sites": [["Rb", "2a", 0, 0, 0], ["Rb", "4c", 0.1758, 0.1466, 0.7871], ["Rb", "4c", 0.2034, 0.3501, 0.4114], ["Li", "4c", 0.0799, 0.5226, 0.5963], ["Li", "4c", 0.2077, 0.3151, 0.0458], ["Li", "4c", 0.2266, 0.6755, 0.7673], ["B", "2b", 0, 0.1541, 0.5], ["B", "4c", 0.0058, 0.8561, 0.4099], ["B", "4c", 0.0134, 0.7168, 0.7655], ["B", "4c", 0.048, 0.4195, 0.1646], ["B", "4c", 0.1471, 0.5635, 0.9269], ["B", "4c", 0.1573, 0.9113, 0.3168], ["O", "2b", 0, 0.3392, 0.5], ["O", "2b", 0, 0.7504, 0.5], ["O", "4c", 0.0457, 0.0479, 0.5894], ["O", "4c", 0.0498, 0.5354, 0.2453], ["O", "4c", 0.0629, 0.416, 0.9139], ["O", "4c", 0.0642, 0.7543, 0.6813], ["O", "4c", 0.0698, 0.8657, 0.225], ["O", "4c", 0.1184, 0.7156, 0.8587], ["O", "4c", 0.1306, 0.8768, 0.4061], ["O", "4c", 0.14, 0.3174, 0.1591], ["O", "4c", 0.2362, 0.4804, 0.6836], ["O", "4c", 0.2495, 0.0596, 0.0011]]}}, "values": {"volume_Å3_per_atom": 12.32, "density_g_per_cm3": 2.88, "formation_energy_eV_per_atom": -2.479, "band_gap_eV": 4.28, "least_direct_gap_eV": 4.41, "magnetic_order": "none"}, "measured": ["Measured at 153 K: a = 11.625 Å, b = 7.101 Å, c = 13.744 Å and β = 106.87° (Yang et al., Crystal Growth & Design, 2011; COD 4500907). The relaxed volume is 0.1% smaller. In the measured cell, the relaxed fractional coordinates put every atom within 0.07 Å of its measured place."], "notes_on_the_results": {"notes": ["Relaxed Rb₅Li₆B₁₁O₂₂: space group C2, 44 atoms in the primitive cell, 12.32 Å³ per atom, 2.88 g/cm³", "Neighbours: Rb1 and Rb2 have 10 O at 2.79 to 3.51 Å and 2 Li at 3.22 to 3.40 Å [more O from 3.79 Å]. Rb3 has 9 O at 2.70 to 3.37 Å and 1 Li at 3.05 Å [1 more O at 3.56 Å]. Li1 has 4 O at 1.89 to 2.10 Å [LiO₄, with angles of 71 to 148°]. Li2 has 5 O at 1.93 to 2.20 Å. Li3 has 4 O at 1.84 to 2.02 Å [LiO₄, with angles of 72 to 133°]. B1, B4, B5 and B6 have 3 O at 1.33 to 1.43 Å. B2 and B3 have 4 O at 1.46 to 1.50 Å. O1, O11 and O12 have 1 B at 1.33 to 1.35 Å, 2 Li at 1.84 to 2.02 Å and 2 Rb at 2.87 to 3.06 Å. O2 and O6 have 2 B at 1.47 to 1.48 Å (118 to 121° apart) and 2 Li at 1.98 to 2.10 Å. O3, O4 and O9 have 2 B at 1.39 to 1.49 Å (116 to 123° apart) and 2 Rb (1 at 2.70 to 2.80 and 1 at 3.27 to 3.38 Å). O5 has 2 B at 1.41 and 1.43 Å (120° apart), 1 Li at 2.19 Å and 2 Rb at 3.10 and 3.34 Å. O7 has 2 B at 1.41 and 1.46 Å (114° apart) and 3 Rb (1 at 3.07, 1 at 3.32 and 1 at 3.51 Å). O8 has 2 B at 1.39 and 1.50 Å (124° apart), 2 Li at 2.02 and 2.20 Å and 2 Rb at 3.30 and 3.38 Å. O10 has 1 B at 1.33 Å, 2 Li at 1.85 and 1.93 Å and 3 Rb (1 at 3.12, 1 at 3.23 and 1 at 3.33 Å). The shortest Li–B distance is 2.38 Å, Li–Li 2.62 Å and Rb–B 3.23 Å.", "Formation energy: −2.479 eV per atom, from bcc Rb (space group Im-3m), bcc Li (space group Im-3m), α-rhombohedral B (space group R-3m) and O₂ molecules.", "Magnetism: no moments survive from a start with parallel spins.", "Band gap (vdW-DF3-opt2): 4.28 eV, indirect, from a point near k = (0, 0.67, 0) to Γ. The least direct gap is 4.41 eV, at Γ. Here k is in the reciprocal axes of the conventional cell."]}, "run_times": {"this_calculation": ["The learned potential PET-MAD, first guess at the structure, which DFT may not use (44 atoms): 37 s on 4 vCPUs (Intel Xeon).", "VASP, vdW-DF3-opt2 single point, 2 runs (44 atoms): 4.8 min (15 k-points, spin-polarised, light settings) and 9.6 min (42 k-points) on 32 vCPUs (AMD EPYC).", "The learned potential PET-OMat, finite-difference Hessian to precondition DFT's relaxation (44 atoms): 25 s on 4 vCPUs (AMD EPYC).", "VASP, vdW-DF3-opt2 relaxation (44 atoms, 15 k-points, 5 steps): 22 min on 32 vCPUs (AMD EPYC).", "VASP, vdW-DF3-opt2 single point with band energies (44 atoms, 24 k-points, bands at 65 k-points): 12 min on 32 vCPUs (AMD EPYC).", "Together these used 26 vCPU-hours."]}}